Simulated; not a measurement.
{"property": "capture of carriers at a defect's level", "host": "wurtzite AlN", "formula": "AlN", "space_group": "P6_3mc", "defect": "Ca on a site of Al next to Mg on a site of Al", "symbol": "Ca_Al–Mg_Al", "level": "(+1/0)", "series": ["Capture at the levels of Ca_Al–Mg_Al in wurtzite AlN", "Capture at the (+1/0) level of Ca_Al in wurtzite AlN, alone and with a neighbouring defect", "Capture at the (+1/0) level of Mg_Al in wurtzite AlN, alone and with a neighbouring defect"], "method": "Every value is calculated by DFT, and not measured, in our plane-wave PAW DFT code. Each is under its method's name: the screened hybrid HSE06; DD-r²SCAN, which is r²SCAN with a share of 1/ε∞ = 0.236 of unscreened exact exchange; the middle-range hybrid HISS; or plain r²SCAN, whose gap is too narrow. The cell has 160 sites, on r²SCAN's lattice, with one mean-value k-point and smooth cutoffs centred on 480 eV (HSE06 and HISS) and 510 eV (DD-r²SCAN and r²SCAN). Each charge's start came from a search of many sites, shapes and spins in r²SCAN and HSE06, on an earlier build. HSE06 relaxed those starts. To find two states that a downhill path joins, one charge's structure is then given the other charge and relaxed. Each method relaxed both states at those spins, and followed each along the line through the minima, with closed shells kept unpolarised. Lower electronic states were searched for at both minima's structures, and not at the other points. The points take a looser SCF tolerance than the default, which moved a test's energy by under 0.2 meV. Where the carrier leaves its orbital on the defect, the difference of the two curves is extended as a straight line. Levels have Kumagai and Oba's correction (Phys. Rev. B 89, 195205), and count from that method's own band edges. The ions beyond the cell are added, as a second vibration that a point charge displaces, to the relaxation energies, Huang–Rhys factors, light, barriers and cross-sections. Cross-sections follow Alkauskas, Yan and Van de Walle (Phys. Rev. B 90, 075202), on each method's anharmonic curves. All take HSE06's electron–phonon coupling with the bands within 26 meV of the edge, uncorrected for the cell's charge, and a point charge's Sommerfeld factor at HSE06's harmonic mean mass. That analysis is by our own code. There is no spin–orbit coupling, dispersion term, vibrational entropy or narrowing of the gap by vibrations.", "lab_check": {"result": "This kind missed most of the marks that were set before it was compared with measurements. Only its levels passed. The figures are HSE06's, mostly for Si, Ge and GaN, and no gate oxide or silicon nitride was checked.", "levels": "Passed in HSE06 and DD-r²SCAN, and missed in the other two. 55 of 57 were found, and missed by 0.13 eV on average (10% of the gap), and by up to 0.67. DD-r²SCAN's missed by 0.13, HISS's by 0.18 and r²SCAN's by 0.28. Differences within a host missed by 0.14 eV, which is 90% of their mean size, though those over 0.2 eV had the right sign in 93% of pairs. The only three in oxides (Ga₂O₃ and ZnO) were all about 0.4 eV too shallow (34 to 71% of their depth). HSE06's gaps of GaN and AlN are 8% too narrow, and the other hybrids' 5 to 16% too wide. Oxides' gaps may be further off.", "relaxation_energies": "Missed. 20 were too large by 0.17 eV on average (53% of the measured mean), as an offset and not a factor, and the other hybrids' were larger still. In GaN about 0.07 eV of that comes from how the measured ones are defined. Changes within a host were good to 28%, and those over 0.1 eV had the right sign in 96% of pairs. Ten phonon energies were 37% too low, largely as they leave out the ions beyond the cell.", "light": "Missed. All 16 energies were too low, by 0.45 eV on average (17%; DD-r²SCAN's missed by 12% and HISS's by 11%) and by up to 1.3 in ZnO, though changes over 0.2 eV within a host all had the right sign. Ten widths in GaN were within 11% on average, but their order was unreliable.", "cross_sections": "Missed badly. 30 of 44 got a value. The 16 that release under three times their relaxation energy were off by a median factor of 10, and by up to 10⁵. The other 14 were off by a median factor of about 6,000, and by up to 10¹⁰ or more, nearly all too low, as were all 7 at attractive centres.", "barriers": "Missed. The cross-sections' own had a value for only 11, which missed by 0.02 eV on average, or as much as their size. Of the 16 classical barriers on the curves, 8 were under 0.1 eV, and the rest were 0.12 to 2.3 eV. So a high barrier or a small cross-section here doesn't show that the real capture is slow."}, "known_error": "A random sample, of 69 levels of 25 defects, was repeated in HSE06 in a cell about twice as large, at one k-point. In gaps over 2 eV the levels moved by 0.3% of the gap on average, the relaxation energies by 1.5% of their mean and the barriers by 5% of theirs. In narrower gaps those were 1.3%, 7% and 27%, the last mostly in a few cases. Cross-sections typically moved under twofold, but at worst by over 10⁵ (in Ge). By the later, fuller set of those repeats, about one in nine distances between the minima, and one in seven Huang–Rhys factors, moved by 10% or more. Searching 26 crossings in all coordinates changed their barriers by about 20% of their mean, and lowered 5 by over 0.1 eV. In a small cell, VASP's HSE06 repeated 172 sums of the two relaxation energies to 0.3% of their mean in the wider gaps, and to 0.5% in the narrower. In one more it ended in another electronic state, and was 55% higher. A barrier that rests on an extended curve is rough. Searching 61 defects again, with three times the random moves, found a lower state at 7 of their 183 stable charges (4%).", "definitions": "Q is the mass-weighted distance along the straight line from the higher charge's minimum (x = 0) to the lower's (x = 1). A charge's relaxation energy is its energy at the other's structure above its own minimum. Its phonon energy is from the cell's curvature along Q about that minimum, and its Huang–Rhys factor counts the phonons in its relaxation. A barrier on the curves is the least classical energy at which the two states meet, with the carrier at its band's edge. Tunnelling or a crossing off the line can make a real activation energy far lower, and a repulsive centre's field adds to it. Marcus's is (released − λ)²/4λ, for the mean relaxation energy λ, where the two are within twofold. A capture is inverted if it releases more than the final charge's relaxation energy. Light's energies are vertical ones, between the level and that band's edge. They're given where they lie in the gap and both charges keep the carrier on the defect, and don't show that it glows. A width is at half height, for a Gaussian. It takes one vibration along the line for all those in the cell, and so is narrower than they would give wherever soft and stiff ones both take part. A cross-section is for direct capture by many phonons alone, into one final structure, and is the coefficient over √(3kT/m), with the density-of-states mass. It leaves out capture through excited or hydrogen-like states, other vibrations, Auger capture and light, so a real one can be far larger. The carrier is taken to be in its band, though many oxides trap holes by themselves. A host's atom between the sites, with an empty site beside it, has sometimes just swung aside by about 1 Å, with its bonds whole. A small v is a vacancy.", "notes_with_values_in_HSE06_unless_they_name_another_method": ["Some of these results are doubtful; see the notes after them."], "band_gap_eV": {"HSE06": 5.59, "DD-r²SCAN": 6.65, "HISS": 6.62, "r²SCAN": 4.91}, "level_above_valence_band_eV": {"HSE06": 0.38, "DD-r²SCAN": 0.91, "HISS": 0.81, "r²SCAN": -0.06}, "distance_between_the_minima_u½Å": {"HSE06": 1.45, "DD-r²SCAN": 1.48, "HISS": 1.5, "r²SCAN": 1.07}, "longest_move_of_an_atom_Å": {"HSE06": 0.15, "DD-r²SCAN": 0.15, "HISS": 0.14, "r²SCAN": 0.11}, "part_of_each_relaxation_energy_from_ions_beyond_the_cell_eV": 0.2, "states": [{"charge": 1, "net_spin_μB": 1, "structure_in_HSE06": "One Mg lies on a 4-fold site of Al, with 4 N at 1.98 to 2.10 Å. One Ca lies on a 4-fold site of Al, with 5 N at 2.19 to 2.75 Å. Those two atoms are 3.05 Å apart."}, {"charge": 0, "net_spin_μB": 2, "structure_in_HSE06": "One Mg lies on a 4-fold site of Al, with 4 N at 1.99 to 2.09 Å. One Ca lies on a 4-fold site of Al, with 5 N at 2.16 to 2.83 Å. Those two atoms are 3.06 Å apart."}], "electron_capture": {"reaction": "Ca_Al–Mg_Al(+1) + e⁻ → Ca_Al–Mg_Al(0)", "centre": "attractive", "energy_released_eV": {"HSE06": 5.21, "DD-r²SCAN": 5.74, "HISS": 5.81, "r²SCAN": 4.97}}, "hole_capture": {"reaction": "Ca_Al–Mg_Al(0) + h⁺ → Ca_Al–Mg_Al(+1)", "centre": "neutral", "energy_released_eV": {"HSE06": 0.38, "DD-r²SCAN": 0.91, "HISS": 0.81, "r²SCAN": -0.06}}, "agreement_between_methods": {"the_level_lies": {"in the gap's lower half": "HSE06, DD-r²SCAN and HISS", "outside the gap": "r²SCAN"}}, "atoms_in_HSE06": {"bonds_and_near_distances_that_change_most_Å_from_+1_to_0": ["Al1–N5 1.949 → 1.856", "N3–Ca1 2.748 → 2.827", "Al3–N5 1.908 → 1.834", "Al2–N5 1.901 → 1.829", "N5–Ca1 2.226 → 2.163", "N8–Al2 1.875 → 1.912"], "columns": "atom | place at x = 0, in Å from the defect's middle | move to x = 1, in Å | moments at x = 0 and 1, in μB | Bader charges likewise", "nearest_atoms": ["Mg1 | 0.81 0.47 -1.20 | 0.00 0.00 0.00 | -0.02 0.02 | 1.68 1.68", "Ca1 | -0.81 -0.47 1.20 | 0.07 -0.03 0.05 | 0.08 0.14 | 1.48 1.46", "N1 | 2.45 -0.54 -1.67 | 0.00 0.00 -0.01 | -0.02 0.02 | -2.44 -2.45", "N2 | 0.77 2.40 -1.66 | 0.00 0.01 -0.01 | -0.02 0.02 | -2.44 -2.45", "N3 | -0.92 -0.53 -1.54 | 0.01 0.00 -0.02 | 0.02 0.01 | -2.45 -2.45", "N4 | 1.07 0.62 0.88 | 0.03 0.02 -0.02 | -0.66 0.67 | -1.75 -1.75", "N5 | -2.68 0.64 0.74 | 0.12 -0.07 0.05 | 0.64 0.02 | -1.80 -2.37", "N6 | -0.79 -2.65 0.73 | 0.00 -0.02 -0.01 | 0.64 0.65 | -1.79 -1.80", "N7 | -0.79 -0.45 3.46 | 0.01 -0.01 0.06 | 0.00 0.01 | -2.38 -2.39", "Al1 | -2.43 0.47 -1.19 | 0.01 0.00 0.13 | 0.02 0.00 | 2.48 2.48", "Al2 | -4.01 -0.48 1.50 | 0.07 0.06 -0.04 | 0.02 0.00 | 2.48 2.48", "Al3 | -2.37 2.36 1.50 | -0.01 -0.09 -0.04 | 0.02 0.00 | 2.48 2.48", "N8 | -3.88 -2.24 0.86 | -0.01 0.00 0.00 | 0.01 0.00 | -2.48 -2.48"]}, "host_crystal": {"primitive_cell_Å": ["3.1071 0.0000 0.0000", "-1.5536 2.6908 0.0000", "0.0000 0.0000 4.9789"], "supercell_matrix": [[-4, 0, 0], [1, -2, 2], [2, 5, 0]], "nearest_image_Å": 12.4, "means_over_directions_in_r²SCAN": {"optical_permittivity": 4.24, "static_permittivity": 8.23, "mean_longitudinal_optical_phonon_meV": 113}, "masses_of_one_band_and_valley_in_HSE06": {"electron": {"density_of_states": 0.3, "harmonic_mean": 0.3}, "hole": {"density_of_states": 1.6, "harmonic_mean": 0.64}}}, "notes_on_the_results": {"notes_with_values_in_HSE06_unless_they_name_another_method": ["In the search for starts Ca_Al–Mg_Al(+1) had another spin within 0.1 eV, so its spin is undecided.", "In r²SCAN the search's lowest Ca_Al–Mg_Al(+1) had a net spin of 3 μB, but that method's values here are at HSE06's spin.", "Ca_Al–Mg_Al(+1) has opposed moments, and may be a broken-symmetry stand-in for its true spin state.", "This Ca_Al–Mg_Al(0) lies 0.02 eV above the lowest that was found at that charge. The level between the two charges' lowest states is at 0.36 eV from the valence band's edge.", "In the search for starts Ca_Al–Mg_Al(0) had another spin within 0.1 eV, so its spin is undecided.", "In HSE06, DD-r²SCAN, HISS and r²SCAN the carrier couldn't be followed, since in HSE06 another atom's moment also reverses between the two states, so there are no curves.", "In r²SCAN the level lies outside the gap, so one of the two charges would give up its carrier to a band."]}, "run_times": ["HSE06 relaxation and search for lower electronic states in our DFT code, 3 runs (160 atoms): 19 to 35 s each on one H100.", "HSE06 in our DFT code: both charges' relaxations, the points of both curves, and the searches for lower electronic states (160 atoms): 181 s on one H100.", "HSE06 relaxation of the perfect supercell, and band edges in the primitive cell, in our DFT code (160 atoms): 16 s on one H200.", "HSE06 electron–phonon couplings with the band edges in our DFT code (160 atoms): 60 s on one H100.", "DD-r²SCAN in our DFT code: both charges' relaxations, the points of both curves, and the searches for lower electronic states (160 atoms): 207 s on one H100.", "DD-r²SCAN relaxation of the perfect supercell, and band edges in the primitive cell, in our DFT code (160 atoms): 17 s on one H200.", "HISS in our DFT code: both charges' relaxations, the points of both curves, and the searches for lower electronic states (160 atoms): 226 s on one H100.", "HISS relaxation of the perfect supercell, and band edges in the primitive cell, in our DFT code (160 atoms): 34 s on one H200.", "r²SCAN in our DFT code: both charges' relaxations, the points of both curves, and the searches for lower electronic states (160 atoms): 603 s on 32 vCPUs (Intel Xeon 6975P-C).", "r²SCAN relaxation of the perfect supercell, and band edges in the primitive cell, in our DFT code (160 atoms): 12 s on one H200."]}